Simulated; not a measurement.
{"formula": "Cu2SnI4", "space_group": "C2/m", "property": "band gap", "method": {"name": "HSE06, without phonons or spin–orbit coupling, but for the values that name the coupling", "program": "dft", "known_error": "In our tests on 80 compounds of Cu or Ag, HSE06 missed the measured gap by 0.35 eV on average, and was usually too narrow."}, "notes": ["HSE06's band edges were sought on its k-mesh, at points where the ground state's bands lie at or near their edges, and where its own levels pointed to a narrower gap. So a place that symmetry doesn't fix is usually taken from those bands, and is only rough.", "The change that spin–orbit coupling makes to the gap is from HSE06 made self-consistent with it.", "Coordinates of k are in the reciprocal axes of the conventional cell.", "The remaining notes are on the crystal's structure and ground state.", "r²SCAN binds monovalent Cu in halides too weakly against divalent Cu and the metal, by 0.3 to 0.5 eV for each Cu atom in our tests against measurement. So it makes the real CuCl, CuBr and CuI unstable, and halides with less Cu too stable."], "structure": {"cell": {"a": 14.452, "b": 4.315, "c": 7.603, "beta": 98.45}, "sites": [["Cu", "4i", 0.4075, 0, 0.4596], ["Sn", "2a", 0, 0, 0], ["I", "4i", 0.1243, 0, 0.3822], ["I", "4i", 0.364, 0, 0.1244]], "relaxed_in": "r²SCAN+rVV10", "starting_structure": "a calculated one from the Alexandria database"}, "values": {"band_gap_eV": 2.46, "gap_type": "indirect", "valence_top_at": "near k = (0.06, 0.12, 0.48)", "conduction_bottom_at": "near k = (0.48, 0, 0.02)", "least_direct_gap_eV": 2.89, "least_direct_gap_at": "near k = (0.53, 0, 0.03)", "band_gap_with_spin_orbit_eV": 2.37, "least_direct_gap_with_spin_orbit_eV": 2.7}, "ground_state": {"method": "r²SCAN+rVV10", "program": "dft", "energy_above_hull_meV_per_atom": 59, "band_gap_eV": 1.86, "band_gap_with_spin_orbit_eV": 1.8, "magnetic_order": "none"}, "run_times": {"this_property": ["HSE06 single point with band energies, 2 runs (7 atoms): 13 s (16 k-points, bands at 3 k-points) and 31 s (48 k-points, bands at 5 k-points) on 16 vCPUs (Intel Xeon).", "HSE06+SOC single point with band energies (7 atoms, 16 k-points, bands at 3 k-points): 70 s on 16 vCPUs (Intel Xeon).", "Together these used 30 vCPU-minutes."]}}